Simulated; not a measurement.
{"formula": "Rb4InBr5", "space_group": "I4", "property": "Bader charges", "method": {"name": "r²SCAN+rVV10, with Bader's analysis of the density", "program": "our DFT code", "known_error": "In our tests on over 100 crystals, our DFT code's and VASP's mean charges of an element differed by 0.01 e in the median, and by about 0.3 e at most, in perchlorates, where our DFT code's match a calculation with all the electrons."}, "notes": ["A Bader charge is not an oxidation state: in a salt it's usually smaller, and in an alloy it also counts how the atoms share the space.", "Our own script averages the atoms' charges, and gives any maximum of the density on a bond between two like atoms of a non-metal or metalloid to those atoms.", "The remaining notes are on the crystal's structure and ground state.", "The gap of a halide in r²SCAN+rVV10 is typically 25 to 35% too narrow, by our tests."], "structure": {"cell": {"a": 10.68, "c": 6.83}, "sites": [["Rb", "8c", 0.0985, 0.2966, 0], ["In", "2a", 0, 0, 0.5304], ["Br", "2a", 0, 0, 0.1018], ["Br", "8c", 0.0969, 0.2956, 0.4995]], "relaxed_in": "r²SCAN+rVV10", "starting_structure": "a calculated one from the Alexandria database"}, "values": {"mean_charges_e": {"Rb": 0.84, "In": 0.68, "Br": -0.81}, "mean_basin_volumes_Å3": {"Rb": 29.5, "In": 34.8, "Br": 46.5}}, "ground_state": {"method": "r²SCAN+rVV10", "program": "our DFT code", "energy_above_hull_meV_per_atom": 21, "magnetic_order": "none"}, "run_times": {"this_property": ["Our DFT code, r²SCAN+rVV10 single point with Bader charges (10 atoms, 96 k-points): 49 s on 4 vCPUs (Intel Xeon)."]}}